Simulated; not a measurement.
{"material": "amorphous Dy₁O₁.₀₉N₀.₂₇ on GaN", "family": "amorphous insulators on GaN and silicon carbide", "design": {"channel": "GaN", "host": "Dy", "guest": null, "share": 0.2, "nitrogen": 0.2}, "what": "one periodic stack of amorphous Dy₁O₁.₀₉N₀.₂₇ and GaN(0001), with two interfaces", "formula": "Dy44Ga120H18N134O54", "method": "Quenched from the melt with the learned potential PET-MAD, and partly relaxed in r²SCAN (our DFT code) with the channel's inner planes held. The barriers use this stack's line-up, HSE06 edges for the channel, and dielectric-dependent PBE0 edges for the vibrating glass. The channel is two mirrored halves, whose backs are capped with hydrogen and face each other across a gap.", "check_against_measurements": {"summary": "Barriers for holes were compared with 18 photoemission values from three groups, mostly of simple oxides on GaN. A change of insulator within one group's values was 0.63 eV off, against 1.03 eV for predicting no change, but among the metal oxides alone it was hardly better than predicting no change. Barriers for electrons failed the same check (1.6 eV off, no better than no change), and oxynitrides, the interface's own dipole and the other properties are unchecked.", "properties": {"barrier for holes": {"bar": "missed, with an error in a change of 0.63 eV, where 0.5 was allowed and predicting no change gives 1.03", "least_change_taken_as_resolved": "0.65 eV"}}, "failed": {"barrier for electrons": "an error in a change of 1.63 eV, against a bar of 0.50 and 1.60 for predicting no change"}}, "known_limit": "Against 12 measured cases on GaN and SiC, ten of this method's conduction edges were within about 0.8 eV, as often high as low. MgO's was about 3 eV too low, and that of an oxide of Al and Ti 1.5 eV too high. So a change in the barrier for electrons between insulators was no better than predicting none. Where our DFT code holds a lanthanide's 4f shell in the core, it uses pslibrary's PAW files with an added f projector. That projector was set by agreement with VASP, so a repeat in VASP isn't wholly independent.", "caveats": ["The learned potential treated Dy as Y. DFT has Dy with its 4f shell in the core, so the edges leave out any 4f levels.", "By our own rule, a cell is partly crystallised if its cations' strongest Bragg peak is over half a perfect crystal's. Glassy ones have 0.15 to 0.4 of it, and some lie between.", "The hybrid's gaps of these glasses can miss those of real films by about 2 eV either way. Silica's is 9.9 eV against a measured 8.9 (Afanas'ev and Stesmans, 2000), and MgO's barriers on GaN are 2.3 eV for holes and 0.1 for electrons, against a measured 1.2 and 2.8 (Supardan and colleagues, 2019)."], "quench_ps": 13.8, "partly_crystallised": false, "strongest_bragg_peak_of_the_cations": 0.413, "barriers_ev": {"electrons": 0.546, "holes": 0.025}, "r2scan_gap_at_one_k_point_ev": 1.941, "largest_force_left_ev_angstrom": 0.089, "structure_from_learned_potential": {"lattice_angstrom": [[9.567, 5.524, 0.0], [-9.567, 5.524, 0.0], [0.0, 0.0, 48.258]], "sites_fractional": [["Ga", 0.9921, 0.4848, 0.5832], ["Ga", 0.1777, 0.8559, 0.5818], ["Ga", 0.9842, 0.9951, 0.5812], ["Ga", 0.185, 0.3348, 0.5805], ["Ga", 0.3222, 0.6653, 0.5831], ["Ga", 0.3306, 0.1468, 0.5817], ["Ga", 0.5166, 0.5241, 0.5811], ["Ga", 0.6585, 0.8113, 0.5829], ["Ga", 0.5183, 0.9981, 0.5817], ["Ga", 0.6529, 0.3341, 0.585], ["Ga", 0.8566, 0.6679, 0.5833], ["Ga", 0.8479, 0.1943, 0.5817], ["N", 0.1571, 0.6684, 0.5703], ["N", 0.3532, 0.9996, 0.5656], ["N", 0.1647, 0.1579, 0.5696], ["N", 0.3403, 0.509, 0.5684], ["N", 0.498, 0.8231, 0.5691], ["N", 0.488, 0.3343, 0.5695], ["N", 0.6898, 0.6706, 0.5662], ["N", 0.8194, 0.0018, 0.5702], ["N", 0.6718, 0.1759, 0.5693], ["N", 0.8289, 0.49, 0.569], ["N", 0.0064, 0.8425, 0.5676], ["N", 0.0199, 0.3379, 0.566], ["Ga", 0.1649, 0.6667, 0.5287], ["Ga", 0.3356, 0.9997, 0.5265], ["Ga", 0.1663, 0.1652, 0.5279], ["Ga", 0.3342, 0.5016, 0.5277], ["Ga", 0.4995, 0.8319, 0.5281], ["Ga", 0.4989, 0.3336, 0.5285], ["Ga", 0.67, 0.6675, 0.5269], ["Ga", 0.8307, 0.0002, 0.5285], ["Ga", 0.6669, 0.1684, 0.5283], ["Ga", 0.8322, 0.4986, 0.5285], ["Ga", 0.0001, 0.8337, 0.5276], ["Ga", 0.0023, 0.3342, 0.5266], ["N", 0.0, 0.5, 0.5143], ["N", 0.1667, 0.8333, 0.5143], ["N", 0.0, 0.0, 0.5143], ["N", 0.1667, 0.3333, 0.5143], ["N", 0.3333, 0.6667, 0.5143], ["N", 0.3333, 0.1667, 0.5143], ["N", 0.5, 0.5, 0.5143], ["N", 0.6667, 0.8333, 0.5143], ["N", 0.5, 0.0, 0.5143], ["N", 0.6667, 0.3333, 0.5143], ["N", 0.8333, 0.6667, 0.5143], ["N", 0.8333, 0.1667, 0.5143], ["Ga", 0.0, 0.5, 0.4738], ["Ga", 0.1667, 0.8333, 0.4738], ["Ga", 0.0, 0.0, 0.4738], ["Ga", 0.1667, 0.3333, 0.4738], ["Ga", 0.3333, 0.6667, 0.4738], ["Ga", 0.3333, 0.1667, 0.4738], ["Ga", 0.5, 0.5, 0.4738], ["Ga", 0.6667, 0.8333, 0.4738], ["Ga", 0.5, 0.0, 0.4738], ["Ga", 0.6667, 0.3333, 0.4738], ["Ga", 0.8333, 0.6667, 0.4738], ["Ga", 0.8333, 0.1667, 0.4738], ["N", 0.1667, 0.6667, 0.4605], ["N", 0.3333, 1.0, 0.4605], ["N", 0.1667, 0.1667, 0.4605], ["N", 0.3333, 0.5, 0.4605], ["N", 0.5, 0.8333, 0.4605], ["N", 0.5, 0.3333, 0.4605], ["N", 0.6667, 0.6667, 0.4605], ["N", 0.8333, 1.0, 0.4605], ["N", 0.6667, 0.1667, 0.4605], ["N", 0.8333, 0.5, 0.4605], ["N", 0.0, 0.8333, 0.4605], ["N", 1.0, 0.3333, 0.4605], ["Ga", 0.1667, 0.6667, 0.42], ["Ga", 0.3333, 1.0, 0.42], ["Ga", 0.1667, 0.1667, 0.42], ["Ga", 0.3333, 0.5, 0.42], ["Ga", 0.5, 0.8333, 0.42], ["Ga", 0.5, 0.3333, 0.42], ["Ga", 0.6667, 0.6667, 0.42], ["Ga", 0.8333, 1.0, 0.42], ["Ga", 0.6667, 0.1667, 0.42], ["Ga", 0.8333, 0.5, 0.42], ["Ga", 0.0, 0.8333, 0.42], ["Ga", 1.0, 0.3333, 0.42], ["N", 0.0, 0.5, 0.4067], ["N", 0.1667, 0.8333, 0.4067], ["N", 0.0, 0.0, 0.4067], ["N", 0.1667, 0.3333, 0.4067], ["N", 0.3333, 0.6667, 0.4067], ["N", 0.3333, 0.1667, 0.4067], ["N", 0.5, 0.5, 0.4067], ["N", 0.6667, 0.8333, 0.4067], ["N", 0.5, 0.0, 0.4067], ["N", 0.6667, 0.3333, 0.4067], ["N", 0.8333, 0.6667, 0.4067], ["N", 0.8333, 0.1667, 0.4067], ["Ga", 0.0, 0.5, 0.3661], ["Ga", 0.1667, 0.8333, 0.3661], ["Ga", 0.0, 0.0, 0.3661], ["Ga", 0.1667, 0.3333, 0.3661], ["Ga", 0.3333, 0.6667, 0.3661], ["Ga", 0.3333, 0.1667, 0.3661], ["Ga", 0.5, 0.5, 0.3661], ["Ga", 0.6667, 0.8333, 0.3661], ["Ga", 0.5, 0.0, 0.3661], ["Ga", 0.6667, 0.3333, 0.3661], ["Ga", 0.8333, 0.6667, 0.3661], ["Ga", 0.8333, 0.1667, 0.3661], ["N", 0.1667, 0.6667, 0.3529], ["N", 0.3333, 1.0, 0.3529], ["N", 0.1667, 0.1667, 0.3529], ["N", 0.3333, 0.5, 0.3529], ["N", 0.5, 0.8333, 0.3529], ["N", 0.5, 0.3333, 0.3529], ["N", 0.6667, 0.6667, 0.3529], ["N", 0.8333, 1.0, 0.3529], ["N", 0.6667, 0.1667, 0.3529], ["N", 0.8333, 0.5, 0.3529], ["N", 0.0, 0.8333, 0.3529], ["N", 1.0, 0.3333, 0.3529], ["H", 0.3333, 1.0, 0.3317], ["H", 0.1667, 0.1667, 0.3317], ["H", 0.3333, 0.5, 0.3317], ["H", 0.5, 0.8333, 0.3317], ["H", 0.6667, 0.6667, 0.3317], ["H", 0.6667, 0.1667, 0.3317], ["H", 0.8333, 0.5, 0.3317], ["H", 0.0, 0.8333, 0.3317], ["H", 1.0, 0.3333, 0.3317], ["Ga", 0.0095, 0.5148, 0.9947], ["Ga", 0.1663, 0.8421, 0.9987], ["Ga", 0.0006, 0.9985, 0.0069], ["Ga", 0.1645, 0.3358, 0.9998], ["Ga", 0.3393, 0.6695, 0.9965], ["Ga", 0.3378, 0.1715, 0.0078], ["Ga", 0.5032, 0.5065, 0.0005], ["Ga", 0.6721, 0.8483, 0.0001], ["Ga", 0.4973, 0.0006, 0.9993], ["Ga", 0.6711, 0.3282, 0.998], ["Ga", 0.8253, 0.6645, 0.9984], ["Ga", 0.8377, 0.1738, 0.0003], ["N", 0.1753, 0.6779, 0.0112], ["N", 0.3326, 0.0027, 0.0144], ["N", 0.1678, 0.1685, 0.0138], ["N", 0.3331, 0.501, 0.0128], ["N", 0.4992, 0.8357, 0.0129], ["N", 0.5059, 0.3385, 0.0131], ["N", 0.6672, 0.6755, 0.0132], ["N", 0.8405, 0.009, 0.0146], ["N", 0.6656, 0.1634, 0.0137], ["N", 0.8353, 0.5014, 0.0113], ["N", 0.9942, 0.8286, 0.0139], ["N", 0.0036, 0.3448, 0.0127], ["Ga", 0.1679, 0.667, 0.0522], ["Ga", 0.3334, 0.9978, 0.0548], ["Ga", 0.1665, 0.1684, 0.0555], ["Ga", 0.3335, 0.5013, 0.0533], ["Ga", 0.4989, 0.8327, 0.0532], ["Ga", 0.5039, 0.3365, 0.0544], ["Ga", 0.6677, 0.6685, 0.0535], ["Ga", 0.8322, 0.001, 0.0549], ["Ga", 0.6662, 0.1662, 0.0536], ["Ga", 0.8348, 0.5, 0.0523], ["Ga", 0.9991, 0.8303, 0.0545], ["Ga", 0.0002, 0.336, 0.053], ["N", 0.0, 0.5, 0.0671], ["N", 0.1667, 0.8333, 0.0671], ["N", 0.0, 0.0, 0.0671], ["N", 0.1667, 0.3333, 0.0671], ["N", 0.3333, 0.6667, 0.0671], ["N", 0.3333, 0.1667, 0.0671], ["N", 0.5, 0.5, 0.0671], ["N", 0.6667, 0.8333, 0.0671], ["N", 0.5, 0.0, 0.0671], ["N", 0.6667, 0.3333, 0.0671], ["N", 0.8333, 0.6667, 0.0671], ["N", 0.8333, 0.1667, 0.0671], ["Ga", 0.0, 0.5, 0.1076], ["Ga", 0.1667, 0.8333, 0.1076], ["Ga", 0.0, 0.0, 0.1076], ["Ga", 0.1667, 0.3333, 0.1076], ["Ga", 0.3333, 0.6667, 0.1076], ["Ga", 0.3333, 0.1667, 0.1076], ["Ga", 0.5, 0.5, 0.1076], ["Ga", 0.6667, 0.8333, 0.1076], ["Ga", 0.5, 0.0, 0.1076], ["Ga", 0.6667, 0.3333, 0.1076], ["Ga", 0.8333, 0.6667, 0.1076], ["Ga", 0.8333, 0.1667, 0.1076], ["N", 0.1667, 0.6667, 0.1209], ["N", 0.3333, 1.0, 0.1209], ["N", 0.1667, 0.1667, 0.1209], ["N", 0.3333, 0.5, 0.1209], ["N", 0.5, 0.8333, 0.1209], ["N", 0.5, 0.3333, 0.1209], ["N", 0.6667, 0.6667, 0.1209], ["N", 0.8333, 1.0, 0.1209], ["N", 0.6667, 0.1667, 0.1209], ["N", 0.8333, 0.5, 0.1209], ["N", 0.0, 0.8333, 0.1209], ["N", 1.0, 0.3333, 0.1209], ["Ga", 0.1667, 0.6667, 0.1615], ["Ga", 0.3333, 1.0, 0.1615], ["Ga", 0.1667, 0.1667, 0.1615], ["Ga", 0.3333, 0.5, 0.1615], ["Ga", 0.5, 0.8333, 0.1615], ["Ga", 0.5, 0.3333, 0.1615], ["Ga", 0.6667, 0.6667, 0.1615], ["Ga", 0.8333, 1.0, 0.1615], ["Ga", 0.6667, 0.1667, 0.1615], ["Ga", 0.8333, 0.5, 0.1615], ["Ga", 0.0, 0.8333, 0.1615], ["Ga", 1.0, 0.3333, 0.1615], ["N", 0.0, 0.5, 0.1747], ["N", 0.1667, 0.8333, 0.1747], ["N", 0.0, 0.0, 0.1747], ["N", 0.1667, 0.3333, 0.1747], ["N", 0.3333, 0.6667, 0.1747], ["N", 0.3333, 0.1667, 0.1747], ["N", 0.5, 0.5, 0.1747], ["N", 0.6667, 0.8333, 0.1747], ["N", 0.5, 0.0, 0.1747], ["N", 0.6667, 0.3333, 0.1747], ["N", 0.8333, 0.6667, 0.1747], ["N", 0.8333, 0.1667, 0.1747], ["Ga", 0.0, 0.5, 0.2153], ["Ga", 0.1667, 0.8333, 0.2153], ["Ga", 0.0, 0.0, 0.2153], ["Ga", 0.1667, 0.3333, 0.2153], ["Ga", 0.3333, 0.6667, 0.2153], ["Ga", 0.3333, 0.1667, 0.2153], ["Ga", 0.5, 0.5, 0.2153], ["Ga", 0.6667, 0.8333, 0.2153], ["Ga", 0.5, 0.0, 0.2153], ["Ga", 0.6667, 0.3333, 0.2153], ["Ga", 0.8333, 0.6667, 0.2153], ["Ga", 0.8333, 0.1667, 0.2153], ["N", 0.1667, 0.6667, 0.2285], ["N", 0.3333, 1.0, 0.2285], ["N", 0.1667, 0.1667, 0.2285], ["N", 0.3333, 0.5, 0.2285], ["N", 0.5, 0.8333, 0.2285], ["N", 0.5, 0.3333, 0.2285], ["N", 0.6667, 0.6667, 0.2285], ["N", 0.8333, 1.0, 0.2285], ["N", 0.6667, 0.1667, 0.2285], ["N", 0.8333, 0.5, 0.2285], ["N", 0.0, 0.8333, 0.2285], ["N", 1.0, 0.3333, 0.2285], ["H", 0.3333, 1.0, 0.2497], ["H", 0.1667, 0.1667, 0.2497], ["H", 0.3333, 0.5, 0.2497], ["H", 0.5, 0.8333, 0.2497], ["H", 0.6667, 0.6667, 0.2497], ["H", 0.6667, 0.1667, 0.2497], ["H", 0.8333, 0.5, 0.2497], ["H", 0.0, 0.8333, 0.2497], ["H", 1.0, 0.3333, 0.2497], ["O", 0.0438, 0.3253, 0.7641], ["Dy", 0.4301, 0.9319, 0.8746], ["Dy", 0.2838, 0.692, 0.9204], ["O", 0.2657, 0.5693, 0.724], ["Dy", 0.5843, 0.7311, 0.9383], ["O", 0.829, 0.2621, 0.9094], ["O", 0.3757, 0.6586, 0.9587], ["Dy", 0.1209, 0.8274, 0.7674], ["O", 0.2775, 0.6609, 0.622], ["O", 1.0, 0.6109, 0.8556], ["O", 0.2262, 0.0702, 0.7699], ["O", 0.6838, 0.1876, 0.6675], ["Dy", 0.0422, 0.0995, 0.7601], ["Dy", 0.4576, 0.4308, 0.64], ["Dy", 0.2614, 0.4771, 0.8634], ["N", 0.7131, 0.8924, 0.664], ["O", 0.515, 0.8531, 0.9128], ["Dy", 0.6244, 0.2158, 0.8208], ["O", 0.5361, 0.988, 0.8314], ["N", 0.5703, 0.6514, 0.6167], ["O", 0.8494, 0.3462, 0.8095], ["O", 0.5311, 0.6051, 0.8464], ["Dy", 0.2244, 0.5745, 0.7703], ["Dy", 0.0008, 0.7079, 0.937], ["O", 0.0723, 0.8491, 0.8146], ["Dy", 0.4439, 0.2322, 0.7592], ["O", 0.4489, 0.2377, 0.805], ["Dy", 0.0408, 0.2966, 0.7116], ["N", 0.5986, 0.3339, 0.6236], ["O", 0.6083, 0.6736, 0.7223], ["O", 0.2401, 0.3374, 0.6196], ["Dy", 0.0031, 0.3498, 0.9384], ["N", 0.6405, 0.8209, 0.7919], ["O", 0.0389, 0.3651, 0.8558], ["N", 0.1967, 0.8312, 0.9068], ["Dy", 0.1521, 0.7843, 0.6441], ["O", 0.154, 0.3067, 0.9625], ["O", 0.6551, 0.2972, 0.9607], ["O", 0.0254, 0.1037, 0.8069], ["Dy", 0.9363, 0.5979, 0.7063], ["Dy", 0.2266, 0.0953, 0.8193], ["O", 0.4642, 0.0015, 0.9622], ["N", 0.6568, 0.3699, 0.8559], ["O", 0.909, 0.0852, 0.7248], ["N", 0.5715, 0.9497, 0.7239], ["O", 0.4806, 0.4461, 0.7622], ["Dy", 0.8503, 0.8564, 0.812], ["Dy", 0.6544, 0.4563, 0.936], ["O", 0.3881, 0.5348, 0.6701], ["Dy", 0.1322, 0.4446, 0.6431], ["O", 0.047, 0.5665, 0.6668], ["Dy", 0.7015, 0.6022, 0.8708], ["Dy", 0.4742, 0.7456, 0.8265], ["Dy", 0.3322, 0.4033, 0.9359], ["O", 0.8748, 0.8081, 0.8571], ["O", 0.6938, 0.9026, 0.9638], ["Dy", 0.7015, 0.6447, 0.7603], ["Dy", 0.8207, 0.4605, 0.6418], ["O", 0.8433, 0.1884, 0.9632], ["Dy", 0.5618, 0.9492, 0.7703], ["Dy", 0.4823, 0.1145, 0.6436], ["N", 0.9286, 0.6751, 0.6201], ["Dy", 0.7247, 0.8916, 0.7096], ["N", 0.2843, 0.516, 0.8111], ["Dy", 0.0426, 0.3161, 0.8138], ["Dy", 0.2315, 0.0655, 0.7007], ["O", 0.1459, 0.8965, 0.9638], ["Dy", 0.6479, 0.1694, 0.7118], ["Dy", 0.9221, 0.5866, 0.815], ["O", 0.0694, 0.9227, 0.6667], ["O", 0.9378, 0.9933, 0.62], ["Dy", 0.8366, 0.7851, 0.6472], ["N", 0.0392, 0.5971, 0.7764], ["O", 0.4394, 0.1425, 0.7174], ["O", 0.3566, 0.8749, 0.6693], ["O", 0.211, 0.47, 0.9091], ["N", 0.9221, 0.3391, 0.6169], ["N", 0.3785, 0.2506, 0.9205], ["Dy", 0.8091, 0.1088, 0.6453], ["O", 0.5077, 0.1041, 0.9027], ["O", 0.2163, 0.2405, 0.7221], ["Dy", 0.6569, 0.092, 0.936], ["O", 0.5691, 0.5679, 0.9075], ["O", 0.3101, 0.3013, 0.8459], ["O", 0.3347, 0.8151, 0.7638], ["O", 0.3424, 0.7065, 0.8664], ["Dy", 0.1486, 0.1069, 0.6373], ["Dy", 0.8653, 0.4059, 0.8762], ["N", 0.0474, 0.5546, 0.9557], ["O", 0.8786, 0.358, 0.7165], ["O", 0.5176, 0.5104, 0.9626], ["O", 0.6317, 0.1911, 0.7662], ["O", 0.8326, 0.5616, 0.9048], ["N", 0.2501, 0.9963, 0.6154], ["O", 0.0239, 0.2427, 0.6669], ["O", 0.7993, 0.5975, 0.6748], ["O", 0.1429, 0.8215, 0.7197], ["O", 0.5661, 0.9909, 0.6201], ["Dy", 0.4349, 0.2402, 0.8775], ["O", 0.7415, 0.6127, 0.805], ["Dy", 0.4655, 0.4531, 0.8129], ["Dy", 0.8637, 0.3852, 0.7622], ["Dy", 0.493, 0.7732, 0.6449], ["O", 0.3433, 0.2028, 0.6637], ["O", 0.2941, 0.0263, 0.8565], ["Dy", 0.0822, 0.8237, 0.8656], ["Dy", 0.3235, 0.0332, 0.9347], ["Dy", 0.3405, 0.8062, 0.7141], ["Dy", 0.4076, 0.4943, 0.7152], ["O", 0.793, 0.5275, 0.7421], ["O", 0.8071, 0.6573, 0.9602], ["O", 0.9237, 0.8608, 0.7646]]}, "structure_after_r2scan": {"lattice_angstrom": [[9.567, 5.524, 0.0], [-9.567, 5.524, 0.0], [0.0, 0.0, 48.258]], "sites_fractional": [["Ga", 0.9882, 0.4816, 0.5832], ["Ga", 0.1747, 0.8531, 0.5818], ["Ga", 0.9792, 0.9901, 0.5811], ["Ga", 0.1804, 0.3306, 0.5806], ["Ga", 0.3172, 0.6601, 0.5833], ["Ga", 0.3274, 0.1446, 0.5817], ["Ga", 0.5118, 0.5208, 0.5814], ["Ga", 0.6551, 0.8103, 0.5826], ["Ga", 0.5139, 0.9943, 0.5819], ["Ga", 0.6478, 0.3289, 0.5851], ["Ga", 0.8521, 0.6637, 0.5834], ["Ga", 0.8446, 0.1924, 0.5824], ["N", 0.1539, 0.6662, 0.5704], ["N", 0.3504, 0.9979, 0.5658], ["N", 0.1607, 0.1537, 0.5697], ["N", 0.3357, 0.5049, 0.5684], ["N", 0.4935, 0.8195, 0.5693], ["N", 0.485, 0.3323, 0.5696], ["N", 0.6855, 0.6683, 0.5666], ["N", 0.8169, 0.0003, 0.5702], ["N", 0.6681, 0.1718, 0.5695], ["N", 0.8249, 0.4862, 0.569], ["N", 0.0026, 0.8385, 0.5677], ["N", 0.0167, 0.3352, 0.5661], ["Ga", 0.1643, 0.6665, 0.5289], ["Ga", 0.3356, 0.9997, 0.5266], ["Ga", 0.1658, 0.1647, 0.528], ["Ga", 0.3337, 0.5011, 0.5278], ["Ga", 0.4988, 0.8314, 0.5281], ["Ga", 0.4984, 0.3335, 0.5286], ["Ga", 0.6699, 0.6672, 0.5271], ["Ga", 0.8302, 0.0003, 0.5285], ["Ga", 0.6666, 0.1681, 0.5285], ["Ga", 0.8316, 0.498, 0.5285], ["Ga", 0.9997, 0.8333, 0.5277], ["Ga", 0.0021, 0.3339, 0.5268], ["N", 0.0, 0.5, 0.5143], ["N", 0.1667, 0.8333, 0.5143], ["N", 0.0, 0.0, 0.5143], ["N", 0.1667, 0.3333, 0.5143], ["N", 0.3333, 0.6667, 0.5143], ["N", 0.3333, 0.1667, 0.5143], ["N", 0.5, 0.5, 0.5143], ["N", 0.6667, 0.8333, 0.5143], ["N", 0.5, 0.0, 0.5143], ["N", 0.6667, 0.3333, 0.5143], ["N", 0.8333, 0.6667, 0.5143], ["N", 0.8333, 0.1667, 0.5143], ["Ga", 0.0, 0.5, 0.4738], ["Ga", 0.1667, 0.8333, 0.4738], ["Ga", 0.0, 0.0, 0.4738], ["Ga", 0.1667, 0.3333, 0.4738], ["Ga", 0.3333, 0.6667, 0.4738], ["Ga", 0.3333, 0.1667, 0.4738], ["Ga", 0.5, 0.5, 0.4738], ["Ga", 0.6667, 0.8333, 0.4738], ["Ga", 0.5, 0.0, 0.4738], ["Ga", 0.6667, 0.3333, 0.4738], ["Ga", 0.8333, 0.6667, 0.4738], ["Ga", 0.8333, 0.1667, 0.4738], ["N", 0.1667, 0.6667, 0.4605], ["N", 0.3333, 1.0, 0.4605], ["N", 0.1667, 0.1667, 0.4605], ["N", 0.3333, 0.5, 0.4605], ["N", 0.5, 0.8333, 0.4605], ["N", 0.5, 0.3333, 0.4605], ["N", 0.6667, 0.6667, 0.4605], ["N", 0.8333, 1.0, 0.4605], ["N", 0.6667, 0.1667, 0.4605], ["N", 0.8333, 0.5, 0.4605], ["N", 0.0, 0.8333, 0.4605], ["N", 1.0, 0.3333, 0.4605], ["Ga", 0.1667, 0.6667, 0.42], ["Ga", 0.3333, 1.0, 0.42], ["Ga", 0.1667, 0.1667, 0.42], ["Ga", 0.3333, 0.5, 0.42], ["Ga", 0.5, 0.8333, 0.42], ["Ga", 0.5, 0.3333, 0.42], ["Ga", 0.6667, 0.6667, 0.42], ["Ga", 0.8333, 1.0, 0.42], ["Ga", 0.6667, 0.1667, 0.42], ["Ga", 0.8333, 0.5, 0.42], ["Ga", 0.0, 0.8333, 0.42], ["Ga", 1.0, 0.3333, 0.42], ["N", 0.0, 0.5, 0.4067], ["N", 0.1667, 0.8333, 0.4067], ["N", 0.0, 0.0, 0.4067], ["N", 0.1667, 0.3333, 0.4067], ["N", 0.3333, 0.6667, 0.4067], ["N", 0.3333, 0.1667, 0.4067], ["N", 0.5, 0.5, 0.4067], ["N", 0.6667, 0.8333, 0.4067], ["N", 0.5, 0.0, 0.4067], ["N", 0.6667, 0.3333, 0.4067], ["N", 0.8333, 0.6667, 0.4067], ["N", 0.8333, 0.1667, 0.4067], ["Ga", 0.0, 0.5, 0.3661], ["Ga", 0.1667, 0.8333, 0.3661], ["Ga", 0.0, 0.0, 0.3661], ["Ga", 0.1667, 0.3333, 0.3661], ["Ga", 0.3333, 0.6667, 0.3661], ["Ga", 0.3333, 0.1667, 0.3661], ["Ga", 0.5, 0.5, 0.3661], ["Ga", 0.6667, 0.8333, 0.3661], ["Ga", 0.5, 0.0, 0.3661], ["Ga", 0.6667, 0.3333, 0.3661], ["Ga", 0.8333, 0.6667, 0.3661], ["Ga", 0.8333, 0.1667, 0.3661], ["N", 0.1667, 0.6667, 0.3529], ["N", 0.3333, 1.0, 0.3529], ["N", 0.1667, 0.1667, 0.3529], ["N", 0.3333, 0.5, 0.3529], ["N", 0.5, 0.8333, 0.3529], ["N", 0.5, 0.3333, 0.3529], ["N", 0.6667, 0.6667, 0.3529], ["N", 0.8333, 1.0, 0.3529], ["N", 0.6667, 0.1667, 0.3529], ["N", 0.8333, 0.5, 0.3529], ["N", 0.0, 0.8333, 0.3529], ["N", 1.0, 0.3333, 0.3529], ["H", 0.3333, 1.0, 0.3317], ["H", 0.1667, 0.1667, 0.3317], ["H", 0.3333, 0.5, 0.3317], ["H", 0.5, 0.8333, 0.3317], ["H", 0.6667, 0.6667, 0.3317], ["H", 0.6667, 0.1667, 0.3317], ["H", 0.8333, 0.5, 0.3317], ["H", 0.0, 0.8333, 0.3317], ["H", 1.0, 0.3333, 0.3317], ["Ga", 0.0059, 0.5091, 0.9944], ["Ga", 0.1635, 0.8369, 0.9989], ["Ga", 0.9986, 0.9965, 0.0062], ["Ga", 0.1626, 0.3333, 0.9997], ["Ga", 0.3367, 0.6663, 0.9963], ["Ga", 0.3357, 0.1683, 0.0072], ["Ga", 0.4995, 0.5018, 0.0001], ["Ga", 0.6699, 0.8433, 0.9993], ["Ga", 0.4953, 0.998, 0.9989], ["Ga", 0.6672, 0.3247, 0.9979], ["Ga", 0.8238, 0.6612, 0.9984], ["Ga", 0.8337, 0.1697, 0.9999], ["N", 0.1721, 0.673, 0.0111], ["N", 0.3301, 0.9993, 0.0141], ["N", 0.166, 0.1659, 0.0138], ["N", 0.3312, 0.4987, 0.0127], ["N", 0.4981, 0.8331, 0.0125], ["N", 0.5033, 0.3355, 0.0133], ["N", 0.6646, 0.6712, 0.0128], ["N", 0.8372, 0.005, 0.0142], ["N", 0.6631, 0.161, 0.0137], ["N", 0.8328, 0.498, 0.0113], ["N", 0.9923, 0.8268, 0.0137], ["N", 0.0002, 0.3398, 0.0126], ["Ga", 0.1675, 0.6662, 0.0521], ["Ga", 0.3333, 0.9977, 0.0545], ["Ga", 0.1663, 0.1681, 0.0552], ["Ga", 0.3332, 0.501, 0.0531], ["Ga", 0.4988, 0.8325, 0.0529], ["Ga", 0.5034, 0.3361, 0.0542], ["Ga", 0.6672, 0.668, 0.0532], ["Ga", 0.8318, 0.0007, 0.0545], ["Ga", 0.6659, 0.166, 0.0535], ["Ga", 0.8344, 0.4995, 0.0521], ["Ga", 0.9987, 0.8301, 0.0543], ["Ga", 0.9996, 0.3355, 0.0528], ["N", 0.0, 0.5, 0.0671], ["N", 0.1667, 0.8333, 0.0671], ["N", 0.0, 0.0, 0.0671], ["N", 0.1667, 0.3333, 0.0671], ["N", 0.3333, 0.6667, 0.0671], ["N", 0.3333, 0.1667, 0.0671], ["N", 0.5, 0.5, 0.0671], ["N", 0.6667, 0.8333, 0.0671], ["N", 0.5, 0.0, 0.0671], ["N", 0.6667, 0.3333, 0.0671], ["N", 0.8333, 0.6667, 0.0671], ["N", 0.8333, 0.1667, 0.0671], ["Ga", 0.0, 0.5, 0.1076], ["Ga", 0.1667, 0.8333, 0.1076], ["Ga", 0.0, 0.0, 0.1076], ["Ga", 0.1667, 0.3333, 0.1076], ["Ga", 0.3333, 0.6667, 0.1076], ["Ga", 0.3333, 0.1667, 0.1076], ["Ga", 0.5, 0.5, 0.1076], ["Ga", 0.6667, 0.8333, 0.1076], ["Ga", 0.5, 0.0, 0.1076], ["Ga", 0.6667, 0.3333, 0.1076], ["Ga", 0.8333, 0.6667, 0.1076], ["Ga", 0.8333, 0.1667, 0.1076], ["N", 0.1667, 0.6667, 0.1209], ["N", 0.3333, 1.0, 0.1209], ["N", 0.1667, 0.1667, 0.1209], ["N", 0.3333, 0.5, 0.1209], ["N", 0.5, 0.8333, 0.1209], ["N", 0.5, 0.3333, 0.1209], ["N", 0.6667, 0.6667, 0.1209], ["N", 0.8333, 1.0, 0.1209], ["N", 0.6667, 0.1667, 0.1209], ["N", 0.8333, 0.5, 0.1209], ["N", 0.0, 0.8333, 0.1209], ["N", 1.0, 0.3333, 0.1209], ["Ga", 0.1667, 0.6667, 0.1615], ["Ga", 0.3333, 1.0, 0.1615], ["Ga", 0.1667, 0.1667, 0.1615], ["Ga", 0.3333, 0.5, 0.1615], ["Ga", 0.5, 0.8333, 0.1615], ["Ga", 0.5, 0.3333, 0.1615], ["Ga", 0.6667, 0.6667, 0.1615], ["Ga", 0.8333, 1.0, 0.1615], ["Ga", 0.6667, 0.1667, 0.1615], ["Ga", 0.8333, 0.5, 0.1615], ["Ga", 0.0, 0.8333, 0.1615], ["Ga", 1.0, 0.3333, 0.1615], ["N", 0.0, 0.5, 0.1747], ["N", 0.1667, 0.8333, 0.1747], ["N", 0.0, 0.0, 0.1747], ["N", 0.1667, 0.3333, 0.1747], ["N", 0.3333, 0.6667, 0.1747], ["N", 0.3333, 0.1667, 0.1747], ["N", 0.5, 0.5, 0.1747], ["N", 0.6667, 0.8333, 0.1747], ["N", 0.5, 0.0, 0.1747], ["N", 0.6667, 0.3333, 0.1747], ["N", 0.8333, 0.6667, 0.1747], ["N", 0.8333, 0.1667, 0.1747], ["Ga", 0.0, 0.5, 0.2153], ["Ga", 0.1667, 0.8333, 0.2153], ["Ga", 0.0, 0.0, 0.2153], ["Ga", 0.1667, 0.3333, 0.2153], ["Ga", 0.3333, 0.6667, 0.2153], ["Ga", 0.3333, 0.1667, 0.2153], ["Ga", 0.5, 0.5, 0.2153], ["Ga", 0.6667, 0.8333, 0.2153], ["Ga", 0.5, 0.0, 0.2153], ["Ga", 0.6667, 0.3333, 0.2153], ["Ga", 0.8333, 0.6667, 0.2153], ["Ga", 0.8333, 0.1667, 0.2153], ["N", 0.1667, 0.6667, 0.2285], ["N", 0.3333, 1.0, 0.2285], ["N", 0.1667, 0.1667, 0.2285], ["N", 0.3333, 0.5, 0.2285], ["N", 0.5, 0.8333, 0.2285], ["N", 0.5, 0.3333, 0.2285], ["N", 0.6667, 0.6667, 0.2285], ["N", 0.8333, 1.0, 0.2285], ["N", 0.6667, 0.1667, 0.2285], ["N", 0.8333, 0.5, 0.2285], ["N", 0.0, 0.8333, 0.2285], ["N", 1.0, 0.3333, 0.2285], ["H", 0.3333, 1.0, 0.2497], ["H", 0.1667, 0.1667, 0.2497], ["H", 0.3333, 0.5, 0.2497], ["H", 0.5, 0.8333, 0.2497], ["H", 0.6667, 0.6667, 0.2497], ["H", 0.6667, 0.1667, 0.2497], ["H", 0.8333, 0.5, 0.2497], ["H", 0.0, 0.8333, 0.2497], ["H", 1.0, 0.3333, 0.2497], ["O", 0.0233, 0.3035, 0.7637], ["Dy", 0.4086, 0.9099, 0.8736], ["Dy", 0.2745, 0.6732, 0.9184], ["O", 0.2434, 0.5426, 0.7236], ["Dy", 0.5688, 0.7147, 0.9377], ["O", 0.8162, 0.2474, 0.9093], ["O", 0.3681, 0.6526, 0.9585], ["Dy", 0.0997, 0.8018, 0.767], ["O", 0.2662, 0.6497, 0.6219], ["O", 0.9858, 0.5894, 0.8542], ["O", 0.2063, 0.0456, 0.7695], ["O", 0.667, 0.1654, 0.6686], ["Dy", 0.0209, 0.0728, 0.7599], ["Dy", 0.4451, 0.4204, 0.6399], ["Dy", 0.2407, 0.4491, 0.8631], ["N", 0.7007, 0.8788, 0.6646], ["O", 0.5043, 0.8398, 0.9123], ["Dy", 0.6032, 0.1922, 0.8205], ["O", 0.5117, 0.9637, 0.8306], ["N", 0.5564, 0.6374, 0.6169], ["O", 0.828, 0.3211, 0.8091], ["O", 0.5063, 0.5766, 0.8462], ["Dy", 0.2013, 0.5478, 0.77], ["Dy", 0.9966, 0.6951, 0.9364], ["O", 0.0486, 0.8233, 0.8142], ["Dy", 0.4235, 0.2084, 0.7588], ["O", 0.4281, 0.2126, 0.8045], ["Dy", 0.0236, 0.276, 0.7123], ["N", 0.5891, 0.3213, 0.6237], ["O", 0.5875, 0.649, 0.7219], ["O", 0.2309, 0.3276, 0.6197], ["Dy", 0.9933, 0.3337, 0.938], ["N", 0.6164, 0.7936, 0.7916], ["O", 0.0182, 0.3406, 0.8558], ["N", 0.1864, 0.8111, 0.9057], ["Dy", 0.1427, 0.7708, 0.6443], ["O", 0.1498, 0.3017, 0.9627], ["O", 0.643, 0.2904, 0.9608], ["O", 0.0039, 0.0792, 0.8061], ["Dy", 0.9196, 0.5746, 0.7067], ["Dy", 0.2048, 0.0701, 0.8185], ["O", 0.4605, 0.9944, 0.9619], ["N", 0.6393, 0.3485, 0.8555], ["O", 0.888, 0.0642, 0.7248], ["N", 0.5487, 0.9219, 0.7243], ["O", 0.4581, 0.4217, 0.7619], ["Dy", 0.8283, 0.8303, 0.8114], ["Dy", 0.6597, 0.4573, 0.9365], ["O", 0.3731, 0.5206, 0.67], ["Dy", 0.1204, 0.432, 0.6439], ["O", 0.0342, 0.5539, 0.6666], ["Dy", 0.679, 0.5744, 0.8697], ["Dy", 0.4503, 0.7173, 0.8264], ["Dy", 0.3237, 0.3838, 0.9343], ["O", 0.8513, 0.7797, 0.856], ["O", 0.6909, 0.8854, 0.9624], ["Dy", 0.6793, 0.6196, 0.76], ["Dy", 0.8122, 0.453, 0.6416], ["O", 0.8304, 0.1736, 0.9628], ["Dy", 0.5358, 0.9228, 0.7707], ["Dy", 0.4727, 0.1042, 0.6442], ["N", 0.917, 0.6648, 0.6202], ["Dy", 0.7045, 0.8685, 0.7103], ["N", 0.2616, 0.491, 0.8111], ["Dy", 0.0203, 0.2914, 0.8135], ["Dy", 0.2163, 0.0478, 0.7004], ["O", 0.1382, 0.8788, 0.9634], ["Dy", 0.6289, 0.1434, 0.713], ["Dy", 0.8989, 0.5608, 0.8144], ["O", 0.0593, 0.9096, 0.666], ["O", 0.9289, 0.9801, 0.6199], ["Dy", 0.8301, 0.7759, 0.648], ["N", 0.0176, 0.5725, 0.776], ["O", 0.4218, 0.1183, 0.7171], ["O", 0.341, 0.8543, 0.6696], ["O", 0.197, 0.4491, 0.9088], ["N", 0.9157, 0.3332, 0.6168], ["N", 0.3272, 0.2091, 0.9174], ["Dy", 0.7954, 0.0944, 0.6463], ["O", 0.4892, 0.0851, 0.9017], ["O", 0.1969, 0.2162, 0.7222], ["Dy", 0.6454, 0.0736, 0.9345], ["O", 0.5512, 0.5407, 0.9075], ["O", 0.2856, 0.2738, 0.8444], ["O", 0.3104, 0.7881, 0.7637], ["O", 0.326, 0.682, 0.8674], ["Dy", 0.1399, 0.0948, 0.637], ["Dy", 0.8496, 0.3872, 0.8755], ["N", 0.0346, 0.5376, 0.9553], ["O", 0.8626, 0.3393, 0.7162], ["O", 0.5088, 0.4971, 0.9622], ["O", 0.6101, 0.1667, 0.7658], ["O", 0.8268, 0.552, 0.9036], ["N", 0.2423, 0.9858, 0.6156], ["O", 0.0098, 0.2295, 0.6671], ["O", 0.7905, 0.5868, 0.6749], ["O", 0.1206, 0.7948, 0.7195], ["O", 0.5555, 0.9813, 0.6204], ["Dy", 0.4095, 0.2124, 0.8767], ["O", 0.7191, 0.5879, 0.8047], ["Dy", 0.4409, 0.4264, 0.8122], ["Dy", 0.8428, 0.3619, 0.7618], ["Dy", 0.4812, 0.7594, 0.6454], ["O", 0.3308, 0.1892, 0.6642], ["O", 0.2724, 0.0003, 0.8555], ["Dy", 0.0587, 0.7983, 0.8648], ["Dy", 0.3105, 0.0122, 0.9336], ["Dy", 0.3179, 0.7794, 0.7141], ["Dy", 0.3875, 0.4709, 0.715], ["O", 0.7696, 0.5016, 0.7418], ["O", 0.8044, 0.6492, 0.9601], ["O", 0.9021, 0.8356, 0.764]]}, "definitions": "The barrier for holes is the channel's valence edge less the insulator's, and that for electrons is the insulator's conduction edge less the channel's. By our own rule, the glass's valence edge passes over one filled level for every 20 anions, which in oxides usually puts it 0.2 to 0.7 eV under the highest, and with nitrogen can put it further. Its conduction edge passes over up to as many empty levels that are spread over fewer than ten atoms.", "run_times": ["r²SCAN and HSE06 on the channel's crystal in our DFT code (4 atoms): 11 s on 16 vCPUs (Intel Xeon).", "melt, quench and vibrations of the glass with PET-MAD, 6 runs (97 atoms): 1,680 to 1,815 s each on 4 vCPUs (AMD EPYC).", "r²SCAN relaxation of the glass in our DFT code, 6 runs (97 atoms): 115 to 648 s each on 16 vCPUs (AMD EPYC, Intel Xeon).", "levels of the glass in our DFT code, once with HSE06 and twice with dielectric-dependent PBE0, 6 runs (97 atoms): 254 to 353 s each on 16 vCPUs (AMD EPYC).", "melt and quench of the insulator on the channel with PET-MAD, 10 runs (280 atoms): 1,324 to 10,022 s each on 16 vCPUs (AMD EPYC, Intel Xeon).", "r²SCAN relaxation of the stack in our DFT code, 10 runs (370 atoms): 465 to 1,111 s each on 16 vCPUs (AMD EPYC, Intel Xeon)."]}